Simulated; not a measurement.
{"subject": "A step of wet etching: the Si–C bond of Si(OSiH₃)₂(OH)–CH₃, attacked in water by water, with 3 further water molecules", "context": "The cluster is a free molecule that stands for one site of a low-k organosilicate, with no lattice to hold it. The etchant is met in rinses and every aqueous bath. Clusters and etchants are crossed systematically, so this needn't be a workable etch, and one step's rate isn't a film's etch rate.", "cluster_smiles": "O[Si:1](O[SiH3])(O[SiH3])[CH3:2]", "etchant_smiles": "[OH2:3]", "numbered_atoms": "1 is the centre, 2 leaves it, and 3 or an atom like it attacks. Protons on N, O, S and halogens are free to move, so the names are of the starting forms.", "total_charge": 0, "method": {"search": "A learned potential (OrbMol-v2), with a correction for the solvent that we fitted to DFT, searched at random for the complexes, intermediates and saddles, with protons passing directly or by way of the other molecules. It kept only paths on which the named etchant breaks the named bond, though a water may bind the centre too, and which leave the cluster's other bonds whole. So an attack by another of the molecules, on another bond or on a capping group may be faster. Most of that search ran on a quicker network that we taught to copy the potential, which then refined the lowest. All structures are closed shells, so no path by way of radicals, or of the solid's own electrons and holes, was searched.", "structures_and_vibrations": "B3LYP-D4 in PySCF, in a C-PCM continuum of water with SMD's radii (but at least 2 Å for metals), then converged the lowest candidates, followed each saddle downhill to both its ends by relaxations in short steps, and gave the vibrations, by differences of its forces. Its basis is def2-SVP on H to F, and def2-TZVP on heavier atoms without the main groups' f functions, with diffuse functions on N, chalcogens and halogens. Every structure, vibration and energy here is from DFT or beyond. ", "energies": "Final energies are single points by PySCF, in the def2-TZVPD basis with density fitting, in SMD's continuum of water at 25 °C, with SMD18's radii for Br and I and at least 2 Å for each metal. Elements past Kr have def2's scalar-relativistic core potentials, and there is no other relativity, no spin–orbit coupling and no counterpoise correction. The second continuum is C-PCM, with 1.2 times the van der Waals radii (1.32 Å for H, and at least 2.4 Å for metals) and no surface tensions. The values in a vacuum are on the same structures. There most ions with two or more negative charges don't bind their last electrons, which only the basis holds in. CCSD(T) is a composite estimate of its basis limit in a vacuum, with ωB97M-V's solvation energy added: Hartree–Fock in quadruple zeta, MP2's correlation extrapolated from triple and quadruple zeta (both by PySCF), and Psi4's DLPNO-CCSD(T) less its local MP2 in triple zeta, with its normal cut-offs, but for a tight one on pairs and looser ones on triples. The bases are jun-cc-pV(n+d)Z for H, B to F and Al to Cl, cc-pwCVnZ for the d block, and aug-cc-pwCVnZ less its highest diffuse shell for the heavier p block, with core potentials from Cu on. The d block's outer cores and the heavier p block's d shells are correlated, and other cores are frozen. On 14 small reactions of ours, the local approximation was 0.014 eV (0.6% of their mean size) from canonical CCSD(T) on average, and at most 0.04 eV (3%), and bound every complex a little too weakly.", "charges_and_bond_orders": "Charges, Wiberg's bond orders (both in intrinsic atomic orbitals) and frontier levels are ωB97M-V's in SMD. Atoms are numbered by their lines in that point's own structure, and angles are in degrees.", "free_energies": "A free energy adds to each method's energy the zero-point and thermal terms of a rigid rotor and harmonic oscillator, with Grimme's free-rotor entropy for soft modes, at 1 mol/L. Each state is the lowest arrangement that was found for it, with no symmetry number or entropy of conformers, so values are for one bond. Changes of conformer and of hydrogen bonds, the moves of protons away from an intermediate's centre or within the reactants' and products' complexes, and a metal's uptake of water are all taken to be fast.", "barriers_and_rates": "The barrier is the largest rise in free energy along the path, from the separate reactants, their complex, or any intermediate that is reached before that rise's top. B3LYP-D4, with estimated thermal terms, judges which minima off the path are so reached. But where such a minimum seemed deep enough to raise the barrier, and its way in lay within about 30 kJ/mol of that top, ωB97M-V at 25 °C settles it for all methods. Every method's barrier is along the path that is lowest by ωB97M-V, which needn't be its own lowest. Rates are Eyring's, with no tunnelling or recrossing. The continuum is that of pure water at 25 °C at every temperature, which is a rough stand-in for a hot or concentrated bath, and its own entropy is counted in the energy. Bringing molecules together costs a gas's entropy here, so a barrier from the separate reactants probably grows too fast with temperature, by roughly 15 kJ/mol in 100 K, and these rates give no reliable activation energy."}, "known_errors": "These calculations missed their check against measurements, in every method. On 31 measured rates of molecules in water, ωB97M-V's barriers are 13 kJ/mol (17%) off on average, which is over a hundredfold in rate. It orders 49 of 53 clearly different pairs of molecules' rates rightly, but its differences are about as far off as the measured ones are large. Against 19 etch rates of Si, Ge and their compounds, each taken as one site's barrier, it's 27 kJ/mol (30%) off, and orders only 16 of 21 clear pairs rightly, so it doesn't predict selectivities. Its 22 activation energies are 30 kJ/mol (51%) too low on average. No molecule tested an oxidation, fluoride's attack on Si, or any bond of Si or Ge but Si–O, and nothing tested HfO₂, ZrO₂, a low-k film or any III–V compound but AlN. In our own tests, three new searches in place of the one, with an earlier and less thorough way of following them up, moved 102 barriers by 4 kJ/mol (6%) on average, 13 of them by over 10, and by at most 26. Converging and vibrating the structures again in a triple-zeta basis on every atom moved 21 smaller cases' barriers by 1.2 kJ/mol (1.4%) on average, and by at most 4. The forces leave out the grid's response. Adding it, on a finer grid, moved 34 structures' free energies by 0.3 kJ/mol on average (0.4% of a typical barrier), and by at most 3.", "separate_reactants": {"about": "The zero of every level is the cluster alone at 1 mol/L, and the etchant together with its waters at 13.8 mol/L, which is pure water's 55.3 shared among such clusters, each in the continuum.", "cluster": {"centre": "Si2", "centre's_charge": 1.85, "centre's_neighbours": [{"atoms": "Si2–C1", "group": "CH₃, which leaves", "length_ang": 1.836, "bond_order": 0.81, "charge": -0.94}, {"atoms": "Si2–O3", "group": "OH", "length_ang": 1.646, "bond_order": 0.76, "charge": -0.91, "hydrogen_bonds_accepted": 0, "angle_from_the_leaving_atom": 108}, {"atoms": "Si2–O4", "group": "O(Si)", "length_ang": 1.638, "bond_order": 0.72, "charge": -1.02, "hydrogen_bonds_accepted": 0, "angle_from_the_leaving_atom": 112}, {"atoms": "Si2–O6", "group": "O(Si)", "length_ang": 1.639, "bond_order": 0.72, "charge": -1.02, "hydrogen_bonds_accepted": 0, "angle_from_the_leaving_atom": 110}], "highest_filled_eV": -10.955, "lowest_empty_eV": 0.766, "imaginary_modes_counted_as_real_per_cm": ["15i"]}, "etchant_with_its_waters": {"molecules": "4 H₂O", "highest_filled_eV": -11.552}}, "mechanism": "associative: the centre takes a new group, and the bond breaks afterwards", "lowest_path_found": [{"point": "the reactants' complex", "molecules": "Si₃CH₁₀O₃ + 4 H₂O", "free_energy_at_25_C_kJ_per_mol": {"ωB97M-V": 16.4, "PBE0-D3(BJ)": 12.2, "r²SCAN-D4": 11.7, "LC-ωPBE-D3(BJ)": 16.2, "ωB97M-V in C-PCM": 18.4}, "energy_without_thermal_terms_by_ωB97M-V_kJ_per_mol": -35.0, "centre": "Si2", "centre's_charge": 1.83, "centre's_neighbours": [{"atoms": "Si2–C7", "group": "CH₃, which leaves", "length_ang": 1.835, "bond_order": 0.82, "charge": -0.93}, {"atoms": "Si2–O1", "group": "OH", "length_ang": 1.64, "bond_order": 0.77, "charge": -0.9, "hydrogen_bonds_accepted": 1, "angle_from_the_leaving_atom": 110}, {"atoms": "Si2–O3", "group": "O(Si)", "length_ang": 1.656, "bond_order": 0.69, "charge": -1.01, "hydrogen_bonds_accepted": 1, "angle_from_the_leaving_atom": 111}, {"atoms": "Si2–O5", "group": "O(Si)", "length_ang": 1.638, "bond_order": 0.72, "charge": -1.01, "hydrogen_bonds_accepted": 0, "angle_from_the_leaving_atom": 112}], "imaginary_modes_counted_as_real_per_cm": ["8i"]}, {"point": "saddle 1", "what": "Between the two ends of its descents, Si2–O10 forms, H22 moves from O8 to O11 and H26 moves from O10 to O8.", "unstable_mode_per_cm": "681i", "that_mode_mostly_changes": ["O8–H22", "O11–H22"], "free_energy_at_25_C_kJ_per_mol": {"ωB97M-V": 112.2, "PBE0-D3(BJ)": 105.6, "r²SCAN-D4": 95.7, "LC-ωPBE-D3(BJ)": 110.1, "ωB97M-V in C-PCM": 119.8}, "energy_without_thermal_terms_by_ωB97M-V_kJ_per_mol": 51.9, "centre": "Si2", "centre's_charge": 1.75, "centre's_neighbours": [{"atoms": "Si2–C7", "group": "CH₃, which leaves", "length_ang": 1.88, "bond_order": 0.78, "charge": -0.91}, {"atoms": "Si2–O1", "group": "OH", "length_ang": 1.711, "bond_order": 0.67, "charge": -0.86, "hydrogen_bonds_accepted": 1, "angle_from_the_leaving_atom": 125}, {"atoms": "Si2–O3", "group": "O(Si)", "length_ang": 1.711, "bond_order": 0.61, "charge": -1.0, "hydrogen_bonds_accepted": 1, "angle_from_the_leaving_atom": 118}, {"atoms": "Si2–O5", "group": "O(Si)", "length_ang": 1.786, "bond_order": 0.53, "charge": -1.05, "hydrogen_bonds_accepted": 0, "angle_from_the_leaving_atom": 92}, {"atoms": "Si2–O10", "group": "OH", "length_ang": 1.833, "bond_order": 0.49, "charge": -0.86, "hydrogen_bonds_accepted": 1, "angle_from_the_leaving_atom": 93}], "other_changing_bonds": [{"atoms": "O8–H22", "length_ang": 1.214, "bond_order": 0.42}, {"atoms": "O8–H26", "length_ang": 1.052, "bond_order": 0.61}, {"atoms": "O10–H26", "length_ang": 1.464, "bond_order": 0.23}, {"atoms": "O11–H22", "length_ang": 1.208, "bond_order": 0.42}]}, {"point": "intermediate 1", "what": "an adduct", "molecules": "Si₃CH₁₁O₄⁻ + H₃O⁺ + 2 H₂O", "free_energy_at_25_C_kJ_per_mol": {"ωB97M-V": 110.0, "PBE0-D3(BJ)": 106.2, "r²SCAN-D4": 96.5, "LC-ωPBE-D3(BJ)": 110.7, "ωB97M-V in C-PCM": 116.9}, "energy_without_thermal_terms_by_ωB97M-V_kJ_per_mol": 41.9, "centre": "Si2", "centre's_charge": 1.76, "centre's_neighbours": [{"atoms": "Si2–C7", "group": "CH₃, which leaves", "length_ang": 1.874, "bond_order": 0.77, "charge": -0.92}, {"atoms": "Si2–O1", "group": "OH", "length_ang": 1.706, "bond_order": 0.67, "charge": -0.87, "hydrogen_bonds_accepted": 1, "angle_from_the_leaving_atom": 119}, {"atoms": "Si2–O3", "group": "O(Si)", "length_ang": 1.896, "bond_order": 0.43, "charge": -0.98, "hydrogen_bonds_accepted": 1, "angle_from_the_leaving_atom": 93}, {"atoms": "Si2–O5", "group": "O(Si)", "length_ang": 1.759, "bond_order": 0.56, "charge": -1.04, "hydrogen_bonds_accepted": 0, "angle_from_the_leaving_atom": 97}, {"atoms": "Si2–O8", "group": "OH", "length_ang": 1.706, "bond_order": 0.66, "charge": -0.87, "hydrogen_bonds_accepted": 1, "angle_from_the_leaving_atom": 118}]}, {"point": "saddle 2", "what": "Between the two ends of its descents, Si2–C7 breaks and H23 moves from O8 to C7.", "unstable_mode_per_cm": "1296i", "that_mode_mostly_changes": ["O8–H23", "C7–H23"], "free_energy_at_25_C_kJ_per_mol": {"ωB97M-V": 206.0, "PBE0-D3(BJ)": 199.6, "r²SCAN-D4": 183.9, "LC-ωPBE-D3(BJ)": 205.6, "ωB97M-V in C-PCM": 211.6}, "energy_without_thermal_terms_by_ωB97M-V_kJ_per_mol": 147.1, "centre": "Si2", "centre's_charge": 1.81, "centre's_neighbours": [{"atoms": "Si2–C7", "group": "CH₄, which leaves", "length_ang": 2.069, "bond_order": 0.44, "charge": -0.88}, {"atoms": "Si2–O1", "group": "OH", "length_ang": 1.69, "bond_order": 0.69, "charge": -0.86, "hydrogen_bonds_accepted": 1, "angle_from_the_leaving_atom": 128}, {"atoms": "Si2–O3", "group": "O(Si)", "length_ang": 1.716, "bond_order": 0.59, "charge": -1.03, "hydrogen_bonds_accepted": 0, "angle_from_the_leaving_atom": 85}, {"atoms": "Si2–O5", "group": "O(Si)", "length_ang": 1.754, "bond_order": 0.55, "charge": -1.01, "hydrogen_bonds_accepted": 1, "angle_from_the_leaving_atom": 86}, {"atoms": "Si2–O10", "group": "OH", "length_ang": 1.679, "bond_order": 0.71, "charge": -0.89, "hydrogen_bonds_accepted": 0, "angle_from_the_leaving_atom": 114}], "other_changing_bonds": [{"atoms": "C7–H23", "length_ang": 1.345, "bond_order": 0.44}, {"atoms": "O8–H23", "length_ang": 1.303, "bond_order": 0.35}]}, {"point": "the products' complex", "molecules": "Si₃H₈O₄ + CH₄ + 3 H₂O", "free_energy_at_25_C_kJ_per_mol": {"ωB97M-V": -69.9, "PBE0-D3(BJ)": -65.6, "r²SCAN-D4": -76.0, "LC-ωPBE-D3(BJ)": -64.9, "ωB97M-V in C-PCM": -69.1}, "energy_without_thermal_terms_by_ωB97M-V_kJ_per_mol": -116.1, "centre": "Si2", "centre's_charge": 1.94, "centre's_neighbours": [{"atoms": "Si2–C7", "group": "CH₄, which leaves", "length_ang": 4.3, "bond_order": 0, "charge": -0.67}, {"atoms": "Si2–O1", "group": "OH", "length_ang": 1.625, "bond_order": 0.78, "charge": -0.94, "hydrogen_bonds_accepted": 0}, {"atoms": "Si2–O3", "group": "O(Si)", "length_ang": 1.62, "bond_order": 0.73, "charge": -1.02, "hydrogen_bonds_accepted": 0}, {"atoms": "Si2–O5", "group": "O(Si)", "length_ang": 1.649, "bond_order": 0.68, "charge": -1.01, "hydrogen_bonds_accepted": 1}, {"atoms": "Si2–O9", "group": "OH", "length_ang": 1.626, "bond_order": 0.78, "charge": -0.93, "hydrogen_bonds_accepted": 0}], "imaginary_modes_counted_as_real_per_cm": ["17i"]}], "barrier": {"at_25_C_kJ_per_mol": {"ωB97M-V": 206.0, "PBE0-D3(BJ)": 199.6, "r²SCAN-D4": 183.9, "LC-ωPBE-D3(BJ)": 205.6, "ωB97M-V in C-PCM": 211.6}, "range_over_the_methods_kJ_per_mol": 27.7, "that_range_as_percent_of_ωB97M-V's_barrier": 13, "by_ωB97M-V_it_runs": "from the separate reactants to saddle 2", "its_parts_by_ωB97M-V_kJ_per_mol": {"energy_in_a_vacuum": 140.6, "the_continuum": 6.5, "zero_point_energy": 4.5, "thermal_enthalpy": -6.4, "minus_T_times_entropy": 60.7}, "the_same_rise_by_the_structures'_B3LYP-D4_kJ_per_mol": 221.3}, "rates": [{"celsius": 25, "barrier_by_ωB97M-V_kJ_per_mol": 206.0, "log10_of_the_rate_per_second_in_pure_water": {"ωB97M-V": -23.3, "PBE0-D3(BJ)": -22.2, "r²SCAN-D4": -19.4, "LC-ωPBE-D3(BJ)": -23.2, "ωB97M-V in C-PCM": -24.3}}, {"celsius": 80, "barrier_by_ωB97M-V_kJ_per_mol": 217.1, "log10_of_the_rate_per_second_in_pure_water": {"ωB97M-V": -19.2, "PBE0-D3(BJ)": -18.3, "r²SCAN-D4": -16.0, "LC-ωPBE-D3(BJ)": -19.2, "ωB97M-V in C-PCM": -20.1}}, {"celsius": 160, "barrier_by_ωB97M-V_kJ_per_mol": 233.3, "log10_of_the_rate_per_second_in_pure_water": {"ωB97M-V": -15.2, "PBE0-D3(BJ)": -14.4, "r²SCAN-D4": -12.5, "LC-ωPBE-D3(BJ)": -15.1, "ωB97M-V in C-PCM": -15.8}}], "another_path": {"mechanism": "dissociative: the bond breaks before the new group binds", "points": ["the reactants' complex", {"point": "saddle 3", "what": "Between the two ends of its descents, Si2–C7 breaks, H12 moves from O1 to O11, H26 moves from O11 to O10 and H27 moves from O10 to C7.", "unstable_mode_per_cm": "894i", "that_mode_mostly_changes": ["O10–H27", "C7–H27"], "free_energy_at_25_C_kJ_per_mol": {"ωB97M-V": 212.7, "PBE0-D3(BJ)": 200.1, "r²SCAN-D4": 187.4, "LC-ωPBE-D3(BJ)": 210.1, "ωB97M-V in C-PCM": 220.6}, "energy_without_thermal_terms_by_ωB97M-V_kJ_per_mol": 169.3, "centre": "Si2", "centre's_charge": 1.86, "centre's_neighbours": [{"atoms": "Si2–C7", "group": "CH₄, which leaves", "length_ang": 2.013, "bond_order": 0.43, "charge": -0.91}, {"atoms": "Si2–O1", "group": "O", "length_ang": 1.564, "bond_order": 1.06, "charge": -1.06, "hydrogen_bonds_accepted": 2, "angle_from_the_leaving_atom": 112}, {"atoms": "Si2–O3", "group": "O(Si)", "length_ang": 1.629, "bond_order": 0.73, "charge": -1.01, "hydrogen_bonds_accepted": 0, "angle_from_the_leaving_atom": 99}, {"atoms": "Si2–O5", "group": "O(Si)", "length_ang": 1.623, "bond_order": 0.72, "charge": -1.01, "hydrogen_bonds_accepted": 0, "angle_from_the_leaving_atom": 105}], "other_changing_bonds": [{"atoms": "C7–H27", "length_ang": 1.281, "bond_order": 0.52}, {"atoms": "O10–H27", "length_ang": 1.436, "bond_order": 0.25}], "other_imaginary_modes_counted_as_real_per_cm": ["14i"]}, {"point": "intermediate 2", "what": "an intermediate with the bond broken and nothing in its place", "molecules": "Si₃H₆O₃ + CH₄ + 4 H₂O", "free_energy_at_25_C_kJ_per_mol": {"ωB97M-V": 169.8, "PBE0-D3(BJ)": 173.0, "r²SCAN-D4": 164.0, "LC-ωPBE-D3(BJ)": 179.5, "ωB97M-V in C-PCM": 174.1}, "energy_without_thermal_terms_by_ωB97M-V_kJ_per_mol": 132.8, "centre": "Si2", "centre's_charge": 1.92, "centre's_neighbours": [{"atoms": "Si2–C7", "group": "CH₄, which leaves", "length_ang": 2.942, "bond_order": 0.04, "charge": -0.66}, {"atoms": "Si2–O1", "group": "O", "length_ang": 1.534, "bond_order": 1.24, "charge": -1.01, "hydrogen_bonds_accepted": 2, "angle_from_the_leaving_atom": 103}, {"atoms": "Si2–O3", "group": "O(Si)", "length_ang": 1.579, "bond_order": 0.84, "charge": -0.99, "hydrogen_bonds_accepted": 0, "angle_from_the_leaving_atom": 90}, {"atoms": "Si2–O5", "group": "O(Si)", "length_ang": 1.583, "bond_order": 0.84, "charge": -0.99, "hydrogen_bonds_accepted": 0, "angle_from_the_leaving_atom": 83}]}, {"point": "held point 1", "what": "No lower saddle was found for this part, in which Si2–O10 forms. In its place this is the structure relaxed with Si2–O10 held apart, from which DFT falls to the bonded side when it's let go.", "force_left_on_that_bond_eV_per_ang": 0.06, "free_energy_at_25_C_kJ_per_mol": {"ωB97M-V": 176.0, "PBE0-D3(BJ)": 178.6, "r²SCAN-D4": 171.7, "LC-ωPBE-D3(BJ)": 183.8, "ωB97M-V in C-PCM": 182.6}, "energy_without_thermal_terms_by_ωB97M-V_kJ_per_mol": 134.5, "centre": "Si2", "centre's_charge": 1.93, "centre's_neighbours": [{"atoms": "Si2–C7", "group": "CH₄, which leaves", "length_ang": 3.95, "bond_order": 0, "charge": -0.67}, {"atoms": "Si2–O1", "group": "O", "length_ang": 1.532, "bond_order": 1.26, "charge": -1.01, "hydrogen_bonds_accepted": 2, "angle_from_the_leaving_atom": 136}, {"atoms": "Si2–O3", "group": "O(Si)", "length_ang": 1.579, "bond_order": 0.84, "charge": -0.99, "hydrogen_bonds_accepted": 0, "angle_from_the_leaving_atom": 58}, {"atoms": "Si2–O5", "group": "O(Si)", "length_ang": 1.578, "bond_order": 0.85, "charge": -0.98, "hydrogen_bonds_accepted": 0, "angle_from_the_leaving_atom": 75}, {"atoms": "Si2–O10", "group": "OH₂", "length_ang": 3.718, "bond_order": 0, "charge": -0.87, "hydrogen_bonds_accepted": 0, "angle_from_the_leaving_atom": 64}]}, "the products' complex"], "barrier_at_25_C_kJ_per_mol": {"ωB97M-V": 212.7, "PBE0-D3(BJ)": 200.1, "r²SCAN-D4": 187.4, "LC-ωPBE-D3(BJ)": 210.1, "ωB97M-V in C-PCM": 220.6}}, "net_reaction": {"about": "That bond's reaction with the neutral reagent, between separate molecules in the continuum with no explicit water, each at 1 mol/L but for water, which is pure. Against eight measured equilibria, ωB97M-V's net reactions are 28 kJ/mol (109%) too favourable for the four in which HF replaces a borate's OH, and 6 (47%) off on average for the rest.", "smiles": "C[Si](O)(O[SiH3])O[SiH3] + O >> C + O[Si](O)(O[SiH3])O[SiH3]", "free_energy_at_25_C_kJ_per_mol": {"ωB97M-V": -96.2, "PBE0-D3(BJ)": -90.3, "r²SCAN-D4": -100.6, "LC-ωPBE-D3(BJ)": -90.8, "CCSD(T)": -98.0, "ωB97M-V in C-PCM": -104.9}, "energy_without_thermal_terms_by_ωB97M-V_kJ_per_mol": -86.4}, "other_saddles_or_held_points": {"about": "These are the structures' own B3LYP-D4 energies, with no thermal terms, above the reactants' complex. None is on the paths above.", "list": [{"between": ["the reactants' complex", "an adduct"], "is_a_saddle": true, "energy_kJ_per_mol": 75.4, "changing_bonds_ang": ["Si–O 2.14"]}, {"between": ["the reactants' complex", "the products' complex"], "is_a_saddle": true, "energy_kJ_per_mol": 206.2, "changing_bonds_ang": ["Si–C 2.08", "C–H 1.35", "O–H 1.30"]}, {"between": ["the products' complex", "a side reaction's product"], "is_a_saddle": true, "energy_kJ_per_mol": 214.1, "changing_bonds_ang": ["Si–C 2.07", "C–H 1.38", "O–H 1.26"]}, {"between": ["the products' complex", "an adduct"], "is_a_saddle": true, "energy_kJ_per_mol": 220.5, "changing_bonds_ang": ["Si–C 2.06", "C–H 1.38", "O–H 1.26"]}]}, "starts_in_the_search": 8310, "series": ["Si–CH₃, with OH or OSiH₃ on the centre, in which what changes is the number of OSiH₃ groups on the centre", "Si(OSiH₃)₂(OH)–CH₃ with each etchant"], "structures_ang": {"the separate cluster": ["C -2.370 0.268 -0.592", "Si -0.568 0.614 -0.525", "O -0.275 1.961 -1.425", "O 0.326 -0.616 -1.134", "Si 1.053 -2.071 -0.889", "O -0.092 0.852 1.025", "Si 1.154 0.907 2.098", "H -2.609 -0.626 0.006", "H -2.947 1.116 -0.190", "H -2.694 0.088 -1.629", "H 0.640 2.259 -1.546", "H 2.512 -1.926 -1.109", "H 0.805 -2.539 0.496", "H 0.502 -3.053 -1.853", "H 1.724 2.275 2.136", "H 0.633 0.546 3.437", "H 2.209 -0.055 1.694"], "the reactants' complex": ["O 1.078 0.670 0.814", "Si -0.486 0.335 1.175", "O -1.284 -0.034 -0.228", "Si -2.024 -1.366 -0.882", "O -0.581 -1.007 2.110", "Si 0.162 -2.369 2.662", "C -1.252 1.788 1.993", "O 1.023 -0.561 -3.087", "O 2.260 -1.119 -0.734", "O -0.353 1.705 -2.364", "O 1.552 2.923 -0.744", "H 1.568 -0.003 0.252", "H -3.273 -1.664 -0.142", "H -1.118 -2.537 -0.811", "H -2.334 -1.046 -2.292", "H 1.138 -2.858 1.658", "H -0.876 -3.400 2.892", "H 0.865 -2.074 3.933", "H -2.304 1.578 2.244", "H -0.717 2.040 2.922", "H -1.222 2.664 1.327", "H 0.555 0.294 -2.911", "H 1.635 -0.374 -3.815", "H 1.830 -0.973 -1.618", "H 1.980 -2.004 -0.453", "H 0.311 2.243 -1.871", "H -0.832 1.232 -1.657", "H 1.256 3.723 -0.282", "H 1.440 2.195 -0.090"], "saddle 1": ["O 0.113 -0.415 1.937", "Si -0.786 -0.552 0.488", "O -0.237 0.368 -0.846", "Si 0.148 -0.052 -2.392", "O -1.776 0.831 1.034", "Si -2.348 2.106 0.204", "C -2.299 -1.641 0.251", "O 2.873 -1.587 0.012", "O 1.755 2.208 -0.103", "O 0.384 -1.899 0.068", "O 2.645 0.283 1.516", "H -0.262 0.295 2.482", "H -0.162 1.111 -3.259", "H -0.652 -1.219 -2.838", "H 1.591 -0.370 -2.526", "H -3.391 2.777 1.029", "H -2.982 1.720 -1.088", "H -1.304 3.125 -0.096", "H -2.100 -2.628 -0.194", "H -3.038 -1.118 -0.378", "H -2.782 -1.802 1.230", "H 2.871 -0.635 0.765", "H 3.315 -2.335 0.445", "H 0.947 1.699 -0.335", "H 1.432 3.014 0.329", "H 1.843 -1.802 -0.012", "H 0.015 -2.588 -0.499", "H 2.458 1.083 0.944", "H 1.729 0.023 1.832"], "intermediate 1": ["O 0.120 -1.333 0.745", "Si -0.797 0.059 0.383", "O 0.831 1.002 0.620", "Si 1.537 1.675 1.937", "O -2.154 -0.971 -0.055", "Si -3.310 -0.899 -1.196", "C -1.634 0.985 1.781", "O -0.838 0.765 -1.170", "O 2.475 0.216 -1.136", "O 0.808 -0.390 -3.030", "O 2.681 -1.935 0.232", "H -0.423 -2.128 0.636", "H 1.452 0.790 3.129", "H 0.921 2.981 2.289", "H 2.972 1.904 1.625", "H -3.991 0.425 -1.242", "H -4.342 -1.926 -0.886", "H -2.791 -1.188 -2.562", "H -1.541 2.073 1.641", "H -1.167 0.741 2.751", "H -2.702 0.737 1.857", "H 1.916 -0.045 -1.950", "H -0.276 1.552 -1.225", "H 2.725 -0.663 -0.671", "H 1.797 0.627 -0.447", "H 0.703 -1.348 -3.139", "H 0.041 -0.101 -2.477", "H 1.748 -1.763 0.538", "H 3.239 -1.844 1.020"], "saddle 2": ["O 1.060 -0.705 -0.792", "Si 0.330 0.706 -0.215", "O 1.511 0.863 1.021", "Si 3.124 0.841 1.247", "O -1.054 0.470 -1.266", "Si -1.830 1.486 -2.296", "C -1.048 0.889 1.316", "O -0.947 -1.710 1.408", "O 1.528 -2.659 1.054", "O 0.691 2.153 -0.987", "O -2.115 -2.054 -0.974", "H 0.589 -1.102 -1.539", "H 3.786 1.912 0.451", "H 3.404 1.085 2.685", "H 3.733 -0.457 0.862", "H -3.048 0.775 -2.764", "H -1.007 1.825 -3.484", "H -2.249 2.743 -1.627", "H -0.770 0.901 2.379", "H -0.864 1.931 0.988", "H -2.128 0.751 1.165", "H -1.443 -2.010 0.594", "H -0.806 -0.430 1.209", "H 1.551 -2.019 0.301", "H -3.084 -2.026 -0.983", "H 1.561 -3.538 0.647", "H 1.402 2.673 -0.588", "H -0.056 -2.160 1.371", "H -1.823 -1.134 -1.184"], "the products' complex": ["O 1.319 -1.073 0.268", "Si -0.186 -1.022 0.880", "O -0.122 -1.418 2.449", "Si 0.746 -1.969 3.737", "O -0.790 0.510 0.790", "Si -0.903 1.831 1.791", "C 1.382 2.374 -1.240", "O 1.463 -1.396 -2.395", "O -1.211 -2.039 0.132", "O -1.284 -1.501 -2.532", "O -1.982 1.005 -1.786", "H -1.599 0.902 -0.892", "H -0.177 -2.076 4.889", "H 1.326 -3.298 3.427", "H 1.835 -1.013 4.051", "H -1.399 2.956 0.969", "H 0.426 2.152 2.359", "H -1.856 1.544 2.889", "H 1.272 1.367 -1.664", "H 2.096 2.955 -1.842", "H 0.405 2.879 -1.240", "H 1.433 -1.162 -0.718", "H 1.783 -0.602 -2.849", "H -1.309 -1.958 -0.850", "H -1.861 -1.931 -3.181", "H 0.501 -1.444 -2.607", "H -1.611 -0.570 -2.429", "H 1.752 2.294 -0.208", "H -1.449 1.702 -2.199"], "saddle 3": ["O 1.635 -0.394 -0.293", "Si 0.199 -1.004 -0.185", "O -0.037 -2.385 -1.016", "Si -0.938 -3.770 -1.025", "O -0.381 -1.244 1.312", "Si -1.239 -0.931 2.676", "C -1.171 0.148 -1.107", "O 0.447 3.554 -1.150", "O 2.181 1.620 -1.939", "O -0.345 1.880 0.792", "O 2.097 1.210 1.766", "H 2.055 0.535 1.029", "H -0.621 -4.586 0.171", "H -0.594 -4.518 -2.255", "H -2.381 -3.429 -1.025", "H -0.436 -0.084 3.588", "H -2.500 -0.234 2.327", "H -1.546 -2.222 3.334", "H -0.693 -0.043 -2.082", "H -2.046 -0.494 -0.933", "H -1.597 1.158 -1.268", "H -0.106 2.610 0.156", "H 1.111 2.899 -1.496", "H 1.974 0.836 -1.351", "H 2.040 1.304 -2.844", "H 0.505 1.699 1.277", "H -0.683 0.859 -0.160", "H 2.104 0.697 2.588", "H 0.965 4.329 -0.886"], "intermediate 2": ["O 1.524 0.580 0.666", "Si 1.423 -0.496 -0.422", "O 0.901 -1.965 -0.173", "Si 0.167 -3.195 0.683", "O 2.047 -0.346 -1.869", "Si 2.747 0.615 -3.045", "C -1.087 0.185 -1.798", "O -2.002 -0.443 1.676", "O 0.302 0.107 3.047", "O 0.108 3.008 0.591", "O -2.546 2.120 0.883", "H -2.979 2.576 1.620", "H -1.224 -3.310 0.201", "H 0.216 -2.880 2.125", "H 0.932 -4.424 0.386", "H 4.090 0.061 -3.314", "H 2.832 2.002 -2.540", "H 1.885 0.534 -4.241", "H -2.175 0.290 -1.681", "H -0.854 -0.854 -2.068", "H -0.715 0.871 -2.571", "H -1.201 -0.313 2.243", "H -2.652 -0.876 2.249", "H 0.825 0.283 2.226", "H 0.708 -0.681 3.439", "H -0.824 2.715 0.696", "H 0.628 2.177 0.614", "H -0.654 0.472 -0.822", "H -2.420 1.189 1.198"], "held point 1": ["O -2.246 0.319 0.491", "Si -0.852 0.867 0.814", "O -0.013 1.781 -0.163", "Si 0.243 2.553 -1.626", "O -0.117 0.599 2.185", "Si 1.192 0.783 3.215", "C 2.856 -0.038 -0.206", "O -0.046 -1.567 -1.969", "O -2.802 -2.261 1.278", "O -0.096 -2.765 0.561", "O -2.510 -0.336 -2.171", "H -2.565 0.468 -2.708", "H -1.011 3.228 -2.020", "H 1.332 3.525 -1.403", "H 0.630 1.527 -2.616", "H 2.013 1.914 2.736", "H 1.951 -0.482 3.192", "H 0.635 1.054 4.555", "H 3.863 -0.466 -0.091", "H 2.816 0.943 0.289", "H 2.628 0.085 -1.274", "H -0.895 -1.089 -2.128", "H 0.649 -0.903 -2.091", "H -3.424 -2.653 0.647", "H -2.716 -1.319 1.001", "H -1.038 -2.677 0.823", "H -0.056 -2.352 -0.331", "H 2.119 -0.715 0.248", "H -2.541 -0.026 -1.236"]}, "run_times": ["search by a learned potential (OrbMol-v2) plus a model of solvation (29 atoms): 809 s on 32 vCPUs (AMD EPYC).", "convergence of saddles, with the descents to their ends, by B3LYP-D4 in C-PCM water, in PySCF, 9 runs (29 atoms): 643 to 2,231 s each on 8 vCPUs (AMD EPYC, Intel Xeon).", "relaxation of the lowest candidates by B3LYP-D4 in C-PCM water, in PySCF, 6 runs (17 to 29 atoms): 108 to 535 s each on 8 vCPUs (AMD EPYC, Intel Xeon).", "vibrations by B3LYP-D4 in C-PCM water, in PySCF, 8 runs (29 atoms): 517 to 616 s each on 32 vCPUs (AMD EPYC, Intel Xeon).", "def2-TZVPD single points in PySCF, in four functionals in SMD water, and in ωB97M-V also in C-PCM and a vacuum, 15 runs (3 to 29 atoms): 18 to 1,448 s each on 4 vCPUs (AMD EPYC, Intel Xeon).", "search by a learned potential (OrbMol-v2) plus a model of solvation, 4 runs (12 to 17 atoms): 133 to 287 s each on 16 vCPUs (AMD EPYC).", "vibrations by B3LYP-D4 in C-PCM water, in PySCF, 2 runs (15 to 17 atoms): 145 to 178 s each on 16 vCPUs (AMD EPYC).", "relaxation of the lowest candidates by B3LYP-D4 in C-PCM water, in PySCF, 4 runs (3 to 15 atoms): 17 to 315 s each on 4 vCPUs (AMD EPYC, Intel Xeon).", "vibrations by B3LYP-D4 in C-PCM water, in PySCF, 3 runs (3 to 12 atoms): 7 to 235 s each on 4 vCPUs (AMD EPYC, Intel Xeon).", "search by a learned potential (OrbMol-v2) plus a model of solvation, 2 runs (3 to 5 atoms): 10 to 12 s each on 4 vCPUs (AMD EPYC)."]}